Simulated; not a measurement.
{"formula": "ScPt0.238Ni0.762Sn", "space_group": "P-62m", "property": "random alloy", "of": {"alloy": "ScPt1-xNixSn", "x": 0.762}, "method": {"name": "r²SCAN on a special quasirandom cell of 63 atoms, at 0 K and without the entropy of mixing", "program": "The DFT code, and icet 4.0 for the arrangement", "known_error": "We have no test on such alloys, and in our tests on eight alloys of two metals, the mixing energy missed the measured or fitted one by 17 meV per atom on average, and by 48 in Cu–Au."}, "notes": ["Neither end member was found to have moments, and the cell was calculated without spin.", "The distances are means over each shared site's 9 nearest atoms.", "Pt is spread evenly over 2 kinds of site, though real atoms may prefer one.", "The formation energy is relative to hcp Sc (ferromagnetic in r²SCAN, unlike the real metal; the moments lower that metal by about 40 meV per Sc atom), ferromagnetic fcc Ni, fcc Pt and grey Sn.", "r²SCAN puts grey tin, the reference for Sn, about 0.1 eV per atom too far below white tin, the metal (against the real difference in Mehl et al., arXiv:2010.07168). So a metal's formation energy can be about 0.1 eV too high for each Sn atom, as our fit to measured intermetallics also finds, with a wide scatter. That changes its energy above the hull only where elemental Sn is a competing phase."], "structure": {"cell": {"a": 7.244, "c": 3.575}, "sites": [["Sc", "3f", 0.3951, 0, 0], [{"Pt": 0.238, "Ni": 0.762}, "1a", 0, 0, 0], [{"Pt": 0.238, "Ni": 0.762}, "2d", "1/3", "2/3", 0.5], ["Sn", "3g", 0.7277, 0, 0.5]], "relaxed_in": "r²SCAN", "starting_structure": "one between the relaxed ScPtSn and ScNiSn, both begun in the structure of ScPtSn, which is a calculated one from the Materials Project"}, "values": {"mixing_energy_meV_per_atom": 4.9, "interaction_parameter_eV_per_shared_site": 0.08, "formation_energy_eV_per_atom": -0.743, "density_g_per_cm3": 7.81, "volume_Å3_per_atom": 18.05, "volume_above_vegards_law_percent": 0.3, "mean_nearest_neighbour_distances_Å": {"Sc–Pt": 2.87, "Sc–Ni": 2.86, "Pt–Sn": 2.73, "Ni–Sn": 2.65}}, "ground_state": {"method": "r²SCAN", "program": "dft", "energy_above_hull_meV_per_atom": 17}, "notes_on_the_results": {"notes": ["Among measured and predicted phases the hull is of ScNiSn (Pnma) and Sc3NiPt2Sn3 (P-62m), and lies 12 meV per atom below the end members in this structure, from which the mixing energy is taken.", "The mixing energy takes the end members on the cell's own k-points, and would be 5.3 meV per atom with them on their usual meshes. In our tests on small cells of metals, the k-points left errors of up to 4 meV per atom in the mixing energy.", "The structure is the supercell's average, in ScPtSn's symmetry, and the atoms lie up to 0.26 Å from its sites. A learned potential took the relaxation's first steps, and DFT finished it."]}, "run_times": {"this_property": ["The learned potential PET-MAD, first guess at the structure, which DFT may not use (9 atoms): 9 s on 4 vCPUs (Intel Xeon).", "r²SCAN single point, 5 runs (9 atoms): from 8 s (250 k-points, light settings) to 18 s (637 k-points) on 4 vCPUs (AMD EPYC), summing to 71 s.", "r²SCAN relaxation (9 atoms, 250 k-points, 6 steps): 24 s on 4 vCPUs (AMD EPYC).", "r²SCAN single point with band energies (9 atoms, 297 k-points, bands at 132 k-points): 11 s on 16 vCPUs (AMD EPYC).", "r²SCAN single point with density of states (9 atoms, 128 k-points, 1,024-point k-mesh for the density of states): 14 s on 4 vCPUs (AMD EPYC).", "r²SCAN+SOC single point with density of states (9 atoms, 128 k-points, 1,024-point k-mesh for the density of states): 28 s on 16 vCPUs (AMD EPYC).", "The learned potential PET-OMat, first guess at the structure, which DFT may not use (9 atoms): 11 s on 4 vCPUs (AMD EPYC).", "r²SCAN single point, 5 runs (9 atoms): from 12 s (250 k-points, light settings) to 25 s (686 k-points) on 4 vCPUs (AMD EPYC), summing to 90 s.", "r²SCAN single point, 3 runs: from 31 s (9 atoms, 672 k-points) to 4.7 min (63 atoms, 96 k-points) on 16 vCPUs (AMD EPYC), summing to 5.8 min.", "r²SCAN relaxation (9 atoms, 275 k-points, 4 steps): 19 s on 4 vCPUs (AMD EPYC).", "r²SCAN relaxation (63 atoms, 40 k-points, 6 steps): 6.1 min on 16 vCPUs (AMD EPYC).", "r²SCAN single point with band energies (9 atoms, 396 k-points, bands at 140 k-points): 11 s on 16 vCPUs (AMD EPYC).", "The learned potential PET-MAD, relaxations of the shaken end members, with the choice of their supercell (63 atoms): 36 s on 4 vCPUs (AMD EPYC).", "icet and the learned potential PET-MAD, search for a special quasirandom structure, and its relaxation to start DFT from (63 atoms): 80 s on 4 vCPUs (AMD EPYC).", "Together these used 3.8 vCPU-hours.", "Of these, the runs added for a random alloy's supercell (methods run: a learned potential, r²SCAN) used 3.6 vCPU-hours.", "A calculation may also rest on runs that weren't added for it.", "Its runs, timed or not, include those on its pure end members."]}}